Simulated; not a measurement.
{"material": "amorphous SiO₂/largely crystalline HfO₂ with an oxide layer of 50% Al and 50% In", "family": "dipole layers between amorphous silica and largely crystalline hafnia", "design": {"dopant": "Al", "codopant": "In", "share": 50}, "added_cations_1e14_per_cm2": {"Al": 3.63, "In": 3.63}, "method": "Learned potentials made this structure. NEP89 quenched the two films, and PET-MAD relaxed them, and then, with every mass set to 25 u, melted the middle of the stack at 5000 K, held it at 3200 K for 4.5 ps, cooled it to 1400 K in 9 ps and then to 100 K, and relaxed it. r²SCAN at 500 eV (PAW, Γ point, dipole correction) then relaxed it for up to 12 steps, towards 0.12 eV/Å. Atoms tagged 0 stayed where the potentials put them, and those tagged 2 moved as one body. The undoped stacks' and crystalline oxides' values were calculated beforehand in the DFT code, with the same PAW files. A threshold shift is the vacuum step of a blank, which is the same stack with a layer of HfO₂, less this stack's.", "check_against_measurements": "This method missed its check: for six elements, differences between mean shifts were 0.32 V off, where 0.25 was allowed and predicting no change gives 0.44. That supports a large change's direction, and not its size. The other quantities are unchecked. Measured with Al alone, in other stacks: +40 mV for each 10¹⁴/cm² (Suarez-Segovia et al., IEEE Electron Device Letters), and +0.12 V for 0.56 nm of its oxide (Zheng et al., IEEE Transactions on Electron Devices, 2022). No measured shift was compared for In.", "limits": "There is no silicon channel, gate metal or fixed charge, and the layer was put at the interface by hand. The potentials have no explicit long-range electrostatics. PET-MAD's energies favour large dipoles more than r²SCAN's do, so it probably exaggerates differences between layers. The slab's free faces can set its gap. The melt's height is fixed by an assumed volume for each oxide, which the added thickness mostly repeats.", "note": "This is one small glass. Its step scatters from glass to glass by 0.6 to 1.2 V, depending on the layer, so only the mean of many is a prediction. A state's shares are as the DFT code divides it among the atoms, and another division would give other shares.", "zero_of_the_shifts": "The blank only adds HfO₂ to HfO₂, which should shift nothing, yet its vacuum step lies 0.26 ± 0.05 V from that of the stack with no layer, for an unknown cause. So the zero of these shifts is unsure by about that much, and those from the blank were mostly more negative than the measured ones.", "threshold_shift_of_all_cells_V": {"mean": 0.037, "standard_error": 0.075, "cells": 128, "mean_from_the_stack_with_no_layer": 0.302}, "r2SCAN": {"vacuum_step_hafnia_less_silica_eV": -1.471, "slab_gap_eV": 3.337, "highest_filled_state_shares": {"O": 0.94, "Si": 0.01, "Hf": 0.01, "Al": 0.03, "In": 0.02}, "lowest_empty_state_shares": {"O": 0.54, "Si": 0.04, "Hf": 0.07, "Al": 0.02, "In": 0.34}, "threshold_shift_V": -0.155, "largest_force_left_eV_per_angstrom": 0.087, "dopants": {"Al": {"effective_coordination_number": 3.91, "oxygen_bond_angstrom": 1.772, "share_of_its_oxygens_on_Si": 0.5, "share_of_its_oxygens_on_Hf": 0.33}, "In": {"effective_coordination_number": 4.57, "oxygen_bond_angstrom": 2.116, "share_of_its_oxygens_on_Si": 0.5, "share_of_its_oxygens_on_Hf": 0.44}}, "Si_O_Si_bridges": 41, "oxygens_on_one_Si": 14, "O_O_bonds": 0}, "structure_from_the_learned_potentials": {"cell_angstrom": [10.5, 10.5, 29.0], "elements": "O Si O O O O O O O O O O O Si Si Si O O Si Si O O O O Si Si O Si Si O Si O Si O O O O Si O Si Si O O O Si O O O O O Si O O O O O O O Si O Si O Si O O Si Si Si Si O O O O Hf O O O Hf O O O Hf O O Hf O O Hf Hf O O Hf O O O O Hf O O O O Hf Hf O Hf O Hf Hf O Hf O O O Hf O O Hf O O Hf O O O Hf Hf O Hf O O O O Hf Hf O O Hf O O O O O Hf O O O O O Al O O O O O In O O Al Al In O Al O In In", "tags": "10011000111011110011001000001110011011000111110101101001111000011100110012112122211122112221111112212122222121121222112122112111221221122111222111111111111111111111", "positions_angstrom": [[7.681, 9.75, 12.175], [8.002, 7.991, 6.192], [7.133, 3.147, 7.563], [7.926, 6.512, 9.601], [6.659, 6.373, 14.456], [8.863, 3.274, 5.655], [6.727, 7.056, 5.805], [1.797, 2.548, 8.642], [2.601, 8.063, 12.86], [1.35, 6.127, 13.692], [1.789, 6.281, 11.017], [3.029, 1.208, 6.728], [10.336, 9.443, 12.6], [6.129, 10.096, 11.876], [9.251, 4.903, 15.845], [2.402, 6.43, 12.518], [7.755, 9.486, 5.53], [6.931, 1.698, 5.306], [4.535, 4.775, 11.37], [3.521, 9.133, 12.027], [6.109, 5.636, 7.938], [7.339, 0.576, 7.666], [0.64, 4.304, 9.79], [2.779, 5.827, 8.544], [5.842, 5.8, 6.351], [6.678, 1.872, 8.433], [9.803, 2.257, 8.111], [6.895, 0.259, 6.108], [4.815, 8.997, 9.523], [8.698, 7.495, 12.893], [8.02, 7.214, 14.402], [10.271, 7.116, 8.323], [10.006, 3.238, 6.792], [2.853, 0.064, 11.967], [7.771, 2.671, 12.655], [5.298, 10.439, 6.11], [5.561, 5.712, 10.548], [6.562, 2.423, 11.637], [10.113, 4.796, 7.238], [2.876, 5.554, 6.944], [8.895, 7.682, 8.981], [5.425, 3.555, 11.861], [6.953, 2.191, 10.033], [5.872, 9.958, 10.283], [8.96, 8.802, 11.924], [0.094, 4.751, 16.741], [8.03, 8.326, 7.777], [3.283, 4.223, 10.489], [1.516, 6.285, 6.359], [5.041, 9.166, 12.648], [5.515, 1.527, 16.08], [4.183, 9.732, 8.276], [5.828, 1.109, 12.248], [0.881, 2.665, 6.143], [4.234, 6.1, 6.22], [9.22, 8.574, 10.328], [2.376, 9.646, 17.774], [3.664, 8.495, 10.536], [2.064, 5.135, 9.882], [3.01, 3.944, 6.75], [10.464, 6.344, 6.899], [6.355, 4.455, 5.536], [4.367, 0.51, 7.313], [9.247, 6.365, 15.085], [0.09, 1.776, 10.639], [6.333, 6.373, 9.322], [2.219, 2.569, 7.062], [7.271, 3.165, 5.95], [0.368, 2.704, 9.373], [5.669, 7.783, 8.998], [9.401, 7.14, 5.893], [5.075, 1.674, 8.216], [7.481, 9.948, 19.912], [9.202, 10.063, 23.266], [3.841, 9.949, 19.815], [0.205, 9.97, 19.148], [5.702, 8.6, 21.873], [9.279, 6.086, 19.588], [2.202, 0.823, 21.686], [2.203, 3.348, 21.874], [7.453, 0.857, 23.642], [7.453, 8.569, 18.45], [9.275, 7.529, 18.108], [7.948, 4.869, 16.853], [7.451, 7.481, 22.162], [3.95, 6.107, 23.634], [6.098, 7.035, 17.98], [3.925, 3.247, 18.508], [2.203, 10.065, 23.267], [3.953, 8.915, 23.694], [9.2, 0.817, 21.683], [5.614, 0.473, 19.589], [7.328, 1.998, 19.846], [8.43, 10.18, 17.532], [6.236, 0.169, 15.682], [7.466, 7.219, 20.074], [7.313, 3.291, 18.076], [3.952, 0.857, 23.637], [2.202, 8.598, 21.875], [6.592, 2.708, 15.611], [5.703, 6.074, 21.681], [2.074, 5.813, 19.601], [3.952, 2.232, 22.167], [9.202, 3.343, 21.878], [5.702, 4.816, 23.263], [7.449, 3.667, 23.692], [3.951, 7.484, 22.164], [0.62, 3.135, 18.102], [7.451, 8.915, 23.689], [3.899, 8.288, 18.143], [4.244, 2.035, 20.065], [0.454, 3.664, 23.692], [5.498, 4.445, 17.836], [5.703, 10.066, 23.266], [9.204, 8.594, 21.874], [0.45, 6.105, 23.642], [9.082, 0.778, 19.425], [4.085, 7.214, 19.887], [9.206, 6.067, 21.682], [2.053, 0.359, 19.513], [2.196, 6.072, 21.684], [3.953, 3.666, 23.692], [0.43, 7.129, 20.161], [0.576, 8.613, 17.51], [0.452, 7.478, 22.168], [7.553, 4.708, 19.504], [5.74, 5.806, 19.586], [3.93, 6.82, 16.542], [0.453, 8.914, 23.694], [7.452, 6.108, 23.634], [8.826, 1.03, 14.936], [2.202, 4.816, 23.266], [7.451, 2.23, 22.168], [2.016, 7.241, 18.268], [3.969, 4.701, 19.897], [0.453, 2.229, 22.166], [5.702, 3.349, 21.872], [5.611, 1.826, 17.798], [2.855, 3.964, 15.188], [0.348, 1.911, 19.952], [5.705, 0.823, 21.685], [9.202, 4.815, 23.266], [0.45, 0.855, 23.638], [9.143, 2.383, 18.002], [0.183, 9.721, 15.744], [0.918, 2.056, 16.349], [7.978, 8.603, 15.208], [7.922, 10.234, 15.798], [5.624, 9.494, 18.118], [3.84, 5.662, 12.564], [9.144, 3.728, 14.787], [2.333, 4.451, 17.989], [1.28, 1.398, 14.046], [0.991, 0.769, 12.103], [3.945, 1.626, 15.773], [2.336, 1.955, 18.381], [2.383, 2.323, 15.254], [0.074, 0.929, 15.299], [0.515, 8.083, 14.178], [0.266, 4.688, 19.488], [7.964, 2.552, 14.384], [1.135, 7.433, 15.979], [5.771, 5.897, 16.211], [2.108, 5.641, 15.947]]}, "structure_after_r2SCAN": {"cell_angstrom": [10.5, 10.5, 29.0], "elements": "O Si O O O O O O O O O O O Si Si Si O O Si Si O O O O Si Si O Si Si O Si O Si O O O O Si O Si Si O O O Si O O O O O Si O O O O O O O Si O Si O Si O O Si Si Si Si O O O O Hf O O O Hf O O O Hf O O Hf O O Hf Hf O O Hf O O O O Hf O O O O Hf Hf O Hf O Hf Hf O Hf O O O Hf O O Hf O O Hf O O O Hf Hf O Hf O O O O Hf Hf O O Hf O O O O O Hf O O O O O Al O O O O O In O O Al Al In O Al O In In", "tags": "10011000111011110011001000001110011011000111110101101001111000011100110012112122211122112221111112212122222121121222112122112111221221122111222111111111111111111111", "positions_angstrom": [[7.74, 9.86, 12.111], [8.002, 7.991, 6.192], [7.133, 3.147, 7.563], [7.943, 6.521, 9.625], [6.794, 6.434, 14.225], [8.863, 3.274, 5.655], [6.727, 7.056, 5.805], [1.797, 2.548, 8.642], [2.633, 8.102, 12.806], [1.342, 6.143, 13.565], [1.794, 6.34, 10.945], [3.029, 1.208, 6.728], [10.415, 9.535, 12.456], [6.169, 10.159, 11.863], [9.425, 5.049, 15.606], [2.418, 6.476, 12.434], [7.755, 9.486, 5.53], [6.931, 1.698, 5.306], [4.532, 4.804, 11.34], [3.607, 9.127, 11.984], [6.109, 5.636, 7.938], [7.339, 0.576, 7.666], [0.634, 4.326, 9.769], [2.779, 5.827, 8.544], [5.842, 5.8, 6.351], [6.678, 1.872, 8.433], [9.803, 2.257, 8.111], [6.895, 0.259, 6.108], [4.868, 9.007, 9.503], [8.785, 7.595, 12.721], [8.116, 7.323, 14.218], [10.271, 7.116, 8.323], [10.006, 3.238, 6.792], [2.975, 0.067, 11.81], [7.824, 2.787, 12.502], [5.298, 10.439, 6.11], [5.57, 5.723, 10.523], [6.558, 2.478, 11.596], [10.113, 4.796, 7.238], [2.876, 5.554, 6.944], [8.895, 7.682, 8.981], [5.398, 3.576, 11.854], [6.938, 2.211, 10.011], [5.881, 10.005, 10.275], [9.019, 8.932, 11.808], [0.279, 4.893, 16.474], [8.03, 8.326, 7.777], [3.264, 4.238, 10.491], [1.516, 6.285, 6.359], [5.112, 9.195, 12.638], [5.687, 1.661, 15.818], [4.183, 9.732, 8.276], [5.865, 1.166, 12.256], [0.881, 2.665, 6.143], [4.234, 6.1, 6.22], [9.231, 8.678, 10.226], [2.521, 9.797, 17.491], [3.767, 8.424, 10.528], [2.056, 5.149, 9.864], [3.01, 3.944, 6.75], [10.464, 6.344, 6.899], [6.355, 4.455, 5.536], [4.367, 0.51, 7.313], [9.388, 6.537, 14.897], [0.066, 1.798, 10.604], [6.355, 6.385, 9.31], [2.219, 2.569, 7.062], [7.271, 3.165, 5.95], [0.358, 2.731, 9.353], [5.744, 7.816, 8.969], [9.401, 7.14, 5.893], [5.075, 1.674, 8.216], [7.623, 10.049, 19.615], [9.339, 10.166, 22.959], [3.99, 10.04, 19.522], [0.363, 10.106, 18.891], [5.839, 8.703, 21.566], [9.407, 6.196, 19.281], [2.339, 0.926, 21.379], [2.34, 3.451, 21.568], [7.59, 0.96, 23.335], [7.592, 8.68, 18.136], [9.412, 7.664, 17.821], [8.156, 4.994, 16.638], [7.588, 7.584, 21.856], [4.088, 6.21, 23.327], [6.251, 7.143, 17.67], [4.069, 3.369, 18.229], [2.34, 10.168, 22.96], [4.09, 9.018, 23.387], [9.337, 0.92, 21.376], [5.76, 0.572, 19.295], [7.47, 2.105, 19.547], [8.568, 10.337, 17.268], [6.426, 0.331, 15.368], [7.595, 7.337, 19.764], [7.474, 3.403, 17.791], [4.09, 0.96, 23.331], [2.34, 8.701, 21.568], [6.784, 2.866, 15.433], [5.84, 6.177, 21.374], [2.212, 5.931, 19.313], [4.089, 2.335, 21.86], [9.339, 3.446, 21.571], [5.839, 4.919, 22.956], [7.586, 3.77, 23.386], [4.088, 7.586, 21.857], [0.763, 3.254, 17.833], [7.588, 9.018, 23.382], [4.034, 8.428, 17.862], [4.364, 2.121, 19.763], [0.59, 3.767, 23.386], [5.644, 4.554, 17.545], [5.84, 10.169, 22.959], [9.341, 8.697, 21.568], [0.586, 6.208, 23.336], [9.222, 0.889, 19.131], [4.25, 7.327, 19.587], [9.343, 6.17, 21.375], [2.218, 0.494, 19.223], [2.334, 6.174, 21.377], [4.09, 3.769, 23.385], [0.55, 7.244, 19.853], [0.725, 8.743, 17.284], [0.589, 7.581, 21.861], [7.683, 4.817, 19.226], [5.887, 5.924, 19.289], [4.045, 6.95, 16.281], [0.59, 9.017, 23.387], [7.589, 6.211, 23.327], [9.004, 1.179, 14.692], [2.339, 4.918, 22.959], [7.588, 2.333, 21.861], [2.172, 7.396, 18.037], [4.12, 4.804, 19.618], [0.59, 2.332, 21.86], [5.839, 3.452, 21.565], [5.752, 1.928, 17.524], [3.041, 4.085, 14.962], [0.49, 2.036, 19.66], [5.842, 0.926, 21.378], [9.339, 4.918, 22.959], [0.587, 0.958, 23.331], [9.297, 2.505, 17.712], [0.265, 9.842, 15.525], [1.078, 2.197, 16.08], [8.049, 8.706, 15.032], [8.097, 10.374, 15.535], [5.766, 9.618, 17.81], [3.86, 5.734, 12.506], [9.304, 3.906, 14.517], [2.484, 4.581, 17.718], [1.465, 1.495, 13.823], [1.134, 0.789, 11.929], [4.129, 1.753, 15.48], [2.481, 2.09, 18.095], [2.559, 2.445, 14.993], [0.246, 1.045, 15.06], [0.537, 8.134, 14.013], [0.401, 4.812, 19.193], [8.137, 2.703, 14.195], [1.335, 7.591, 15.764], [5.837, 5.992, 15.935], [2.25, 5.76, 15.705]]}, "run_times": ["melt and quench of 2 cells with the learned potential PET-MAD, 64 runs (164 atoms): 1,983 to 5,738 s each on 4 vCPUs (AMD EPYC, Intel Xeon).", "r²SCAN relaxation, 128 runs (164 atoms): 97 to 1,461 s each on 16 vCPUs (AMD EPYC, Intel Xeon).", "HSE06 single point, 4 runs (164 atoms): 412 to 609 s each on 16 vCPUs (AMD EPYC)."]}